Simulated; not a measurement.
{"conductor": "PtAl2 (fluorite)", "grain_boundary": "asymmetric 27.8° boundary (2 -8 7)/(-10 4 1) (Σ13)", "series": ["Asymmetric high-angle grain boundaries in PtAl2 (fluorite)", "The asymmetric 27.8° boundary (2 -8 7)/(-10 4 1) (Σ13) in cubic conductors"], "method_of_the_energies": "Plane-wave PAW DFT in our DFT code, at 0 K, without vibrations or spin–orbit coupling. The periodic cell has 345 atoms, and two boundaries about 16 Å apart, which an inversion makes alike. r²SCAN relaxed its atoms (to 0.015 eV/Å, on a coarser mesh, and without the program's test for saddles) and its third vector. The energies are single points on a mesh of 12 k-points in the whole zone, in a single layer along the normal, with a Gaussian smearing of 0.15 eV extrapolated to none, and with the search for lower electronic states on. Those in PBEsol and RPBE are on r²SCAN's structures, scaled evenly to each method's own bulk volume. The plane waves fade out smoothly around 570 eV in r²SCAN, 450 eV in PBEsol and 450 eV in RPBE. The boundary's energy is the excess over the perfect crystal, on the same k-points in the plane, so that much of their error cancels.", "method_of_the_resistance": "Landauer transmission at zero bias between two semi-infinite perfect crystals, from plane-wave PAW DFT in our DFT code, in r²SCAN, PBEsol, LAK (the meta-GGA of Lebeda, Aschebrock and Kümmel) and PBEsol+SOC (with spin–orbit coupling), all on one structure. The junction's potential comes from a slab of 504 atoms, with about 15 Å or more of each crystal, k-points that span 38 Å or more, a Gaussian smearing of 0.1 eV and no search for lower electronic states. Each crystal's potential comes from a bulk run of its own. The plane waves fade out smoothly around 570 eV in r²SCAN, 330 eV in PBEsol, 570 eV in LAK and 330 eV in PBEsol+SOC. The conductance per area, G, is averaged over the electrons' energies at 300 K, with the atoms at rest, and is summed over 32 inequivalent k-points in r²SCAN, on a fixed mesh of 10×6. With G₁ and G₂ the perfect crystals' ballistic conductances, the specific resistance is 1/G − (1/G₁ + 1/G₂)/2, a formula that takes the arriving electrons' directions to be randomised. 1 fΩ m² is 10⁻¹⁵ Ω m². The junction is one boundary of the periodic cell, cut midway to the next on each side, and not relaxed again. The program's second, refined self-consistent run was left out.", "structure_found_by": "Learned potentials only proposed the structures. 4 independent searches, and one more from their best, made 8,001 trials on the learned NEP89 and PET-MAD-XS, many with annealing, that varied the grains' slide and the boundary's number of atoms, and exchanged unlike atoms, at the crystal's own composition. The learned PET-MAD ranked the best, and another learned potential annealed the lowest again. r²SCAN relaxed 32 candidates, and this is the lowest that ended soundly, as the relaxation's mesh ranked them. No larger repeat was tried, and the search kept the boundary to a layer about 10 Å thick.", "tests": "These tests began from our usual meshes, which have a single layer of k-points along the normal. We tested one randomly drawn high-angle boundary in each of nine conductors, in r²SCAN. Grains about 1.7 times as thick changed the energy by at most 3%. Outside MoSi2, they changed the resistance by 4% in Cu and by under 2% in the rest. In six, 18 Å of each crystal in place of 11, and a finer sum over k-points, each changed the resistance by under 1%. MoSi2's changed by 7% with a longer slab and by 2% with a finer sum. Searches twice as long, from other seeds, changed the energy by at most 1.9% for eight boundaries in elemental metals and eight in compounds, but two of their resistances by 5 and 9%. For one boundary each in CoAl, RhAl, IrAl, NiSi and NiSi2, 22 Å of each crystal in place of 15 changed the resistance by at most 0.4%, though a crystal's potential had strayed by up to 0.5 eV. On 15 ordered grain boundaries in 11 conductors, 25 Å of each crystal in the slab changed the resistance by at most 0.5%. As a second code, SIESTA with TBtrans repeated 21 of our smaller general boundaries and faults in PBEsol, on the same structures and by the same formula. Of those, 9 had guests, and all were drawn at random. Our DFT code's whole resistance differed from SIESTA's by a median 0.9%, and by at most 19%.", "lab_check": "We found no usable measurement of the resistance of a boundary or fault in such a compound. On elemental metals' clean boundaries this method missed its lab check, as in earlier studies, since real polycrystals resisted up to several times as much. These energies haven't been compared with measurements.", "geometry": {"chosen": "At random, from the boundaries with unlike planes on the two sides that fit a small periodic cell, are turned by over 15° and lie over 10° from a symmetric one, leaving out those near Σ3 to Σ11. It stands for a general boundary, but isn't a draw from a real film's.", "lower grain": {"plane": "(2 -8 7)", "along_x": "[3 -1 -2]"}, "upper grain": {"plane": "(-10 4 1)", "along_x": "[-1 -3 2]"}, "disorientation_deg": 27.8, "that_smallest_equivalent_rotation's_axis_from_the_boundary's_normal_deg": 46, "sigma": 13, "largest_strain_of_either_grain_in_the_plane_percent": 0.0, "r²SCAN_lattice_constants_A": [5.906, 5.906, 5.906]}, "doubts": ["Some of these results are doubtful; see the notes after them."], "energy_J_m2": {"r²SCAN": 0.93, "PBEsol": 0.82, "RPBE": 0.81}, "resistance": {"r²SCAN": {"specific_resistance_fOhm_m2": 0.973, "conductance_per_fOhm_m2": 0.4823, "perfect_crystal's_ballistic_conductance_per_fOhm_m2": {"lower grain": 0.902, "upper grain": 0.915}, "percent_of_channels_reflected": {"lower grain": 46.5, "upper grain": 47.3}, "percent_that_must_reflect_for_want_of_a_channel_at_the_same_wavevector_of_this_cell": {"lower grain": 2.0, "upper grain": 3.0}, "change_in_the_resistance_on_every_other_k_point_percent": -1.1}, "PBEsol": {"specific_resistance_fOhm_m2": 0.934, "conductance_per_fOhm_m2": 0.4914, "perfect_crystal's_ballistic_conductance_per_fOhm_m2": {"lower grain": 0.902, "upper grain": 0.915}, "percent_of_channels_reflected": {"lower grain": 45.5, "upper grain": 46.3}, "percent_that_must_reflect_for_want_of_a_channel_at_the_same_wavevector_of_this_cell": {"lower grain": 2.0, "upper grain": 3.0}, "change_in_the_resistance_on_every_other_k_point_percent": -1.3}, "LAK": {"specific_resistance_fOhm_m2": 0.988, "conductance_per_fOhm_m2": 0.4789, "perfect_crystal's_ballistic_conductance_per_fOhm_m2": {"lower grain": 0.902, "upper grain": 0.916}, "percent_of_channels_reflected": {"lower grain": 46.9, "upper grain": 47.7}, "percent_that_must_reflect_for_want_of_a_channel_at_the_same_wavevector_of_this_cell": {"lower grain": 2.0, "upper grain": 3.0}, "change_in_the_resistance_on_every_other_k_point_percent": -1.2}, "PBEsol+SOC": {"specific_resistance_fOhm_m2": 1.02, "conductance_per_fOhm_m2": 0.4602, "perfect_crystal's_ballistic_conductance_per_fOhm_m2": {"lower grain": 0.864, "upper grain": 0.874}, "percent_of_channels_reflected": {"lower grain": 46.8, "upper grain": 47.4}, "percent_that_must_reflect_for_want_of_a_channel_at_the_same_wavevector_of_this_cell": {"lower grain": 2.0, "upper grain": 4.0}, "change_in_the_resistance_on_every_other_k_point_percent": -0.4}}, "its_range_across_methods_as_percent_of_their_mean": 9.1, "resistivity_that_one_such_boundary_across_a_line_every_10_nm_would_add_uOhm_cm": {"r²SCAN": 9.73, "PBEsol": 9.34, "LAK": 9.88, "PBEsol+SOC": 10.2}, "resistance_over_that_of_a_wall_that_scatters_every_electron_at_random": {"r²SCAN": 0.88, "PBEsol": 0.85, "LAK": 0.9, "PBEsol+SOC": 0.89}, "copper_by_the_same_methods": {"of": "the same boundary", "specific_resistance_fOhm_m2": {"r²SCAN": 0.178, "PBEsol": 0.178, "LAK": 0.182}, "this_one's_over_that": {"r²SCAN": 5.5, "PBEsol": 5.2, "LAK": 5.4}}, "another_form_of_this_boundary": {"about": "In r²SCAN, the highest form on which one of the searches ended, as the relaxation's mesh ranked them.", "energy_J_m2": 0.95, "specific_resistance_fOhm_m2": 0.943}, "the_boundary": {"about": "In r²SCAN, against the perfect crystal with as many atoms. An atom is disturbed if its dozen or so nearest neighbours lie, as a root mean square, over 0.26 Å from their places on either side, where one of the wrong element counts as missing.", "repeat's_area_A2": 188.6, "excess_volume_A3_per_A2": -0.15, "disturbed_atoms_per_nm2": 48.2, "thickness_of_their_layer_A": 8.4, "change_in_pairs_within_2.76_A_per_nm2": {"Al–Al": 15.4, "Al–Pt": -10.6, "Pt–Pt": 0.5}, "shortest_distances_A": {"Al–Al": {"here": 2.58, "in_the_bulk": 2.95}, "Al–Pt": {"here": 2.4, "in_the_bulk": 2.56}, "Pt–Pt": {"here": 2.7, "in_the_bulk": 4.18}}, "roomiest_hole's_distance_to_its_atoms_A": {"here": 2.61, "in_the_bulk": 2.56}}, "structure": {"repeat_in_the_plane_A": [[11.0483, 0.0, 0.0], [-4.735, 17.0722, 0.0]], "lower_crystal": {"fills_the_heights_below_A": -0.068, "vectors_A": [[11.0483, 0.0, 0.0], [-4.735, 17.0722, 0.0], [2.3675, -3.429, 0.273]], "atoms_A": [["Al", 4.34, 4.268, 0.0], ["Al", 4.34, 9.375, 0.273], ["Pt", 4.34, 1.715, -0.136]]}, "atoms_between_A": [["Al", 4.355, 4.262, -0.143], ["Al", 1.958, 12.81, 0.143], ["Al", 6.706, 0.843, 0.218], ["Pt", 1.968, 15.358, 0.222], ["Al", 4.316, 9.35, 0.271], ["Al", 6.723, 5.958, 0.421], ["Pt", 4.331, 11.907, 0.473], ["Al", 4.335, 14.47, 0.593], ["Pt", 6.694, 8.493, 0.674], ["Al", 9.05, 2.524, 0.727], ["Pt", 9.089, 5.081, 0.849], ["Al", 6.702, 11.034, 0.909], ["Al", -1.972, 7.651, 1.101], ["Al", -4.277, 16.167, 1.113], ["Pt", 0.391, 1.661, 1.158], ["Al", 0.393, 4.22, 1.302], ["Al", -1.996, 12.723, 1.483], ["Al", 2.784, 0.777, 1.593], ["Pt", -1.932, 15.286, 1.607], ["Al", 0.373, 9.306, 1.68], ["Al", 2.737, 5.895, 1.851], ["Pt", 0.357, 11.861, 1.913], ["Al", 0.434, 14.428, 2.055], ["Al", 5.121, 2.445, 2.097], ["Pt", 2.728, 8.424, 2.099], ["Pt", 5.11, 5.006, 2.149], ["Al", 2.733, 10.963, 2.237], ["Al", 5.098, 7.569, 2.422], ["Al", 2.775, 16.076, 2.523], ["Pt", 7.468, 1.565, 2.538], ["Al", 7.466, 4.124, 2.561], ["Al", 5.146, 12.656, 2.792], ["Al", 9.83, 0.676, 2.851], ["Pt", 5.203, 15.208, 2.867], ["Al", 7.469, 9.218, 3.02], ["Al", -1.188, 5.845, 3.179], ["Pt", 7.473, 11.749, 3.265], ["Al", -3.48, 14.295, 3.382], ["Al", 1.287, 2.409, 3.415], ["Pt", -1.189, 8.385, 3.453], ["Pt", 1.159, 4.974, 3.645], ["Al", -1.179, 10.928, 3.76], ["Al", 3.529, 4.024, 3.905], ["Pt", 3.622, 1.469, 3.915], ["Al", -1.125, 15.988, 3.931], ["Al", 1.171, 7.532, 3.941], ["Al", 1.148, 12.651, 4.222], ["Pt", 1.251, 15.201, 4.398], ["Al", 5.837, 5.728, 4.441], ["Al", 3.465, 9.164, 4.451], ["Al", 6.006, 0.686, 4.474], ["Pt", 3.536, 11.717, 4.511], ["Al", 3.611, 14.326, 4.673], ["Al", 8.313, 2.385, 4.755], ["Pt", 5.838, 8.26, 4.777], ["Pt", 8.212, 4.893, 4.843], ["Pt", -0.274, 1.38, 5.065], ["Al", 5.885, 10.76, 5.068], ["Al", 8.201, 7.434, 5.12], ["Al", 6.139, 15.888, 5.133], ["Al", -0.45, 3.913, 5.305], ["Al", -2.91, 12.428, 5.606], ["Al", 2.086, 0.47, 5.711], ["Pt", -2.613, 14.967, 5.778], ["Al", -0.442, 8.995, 5.849], ["Al", 1.71, 5.689, 6.039], ["Pt", -0.499, 11.728, 6.103], ["Al", 1.858, 10.753, 6.125], ["Pt", 4.122, 4.703, 6.151], ["Al", -0.159, 14.3, 6.269], ["Al", 4.361, 2.148, 6.275], ["Al", 4.251, 7.172, 6.316], ["Pt", 1.933, 8.207, 6.435], ["Al", 9.001, 0.416, 6.485], ["Al", 6.497, 4.109, 6.501], ["Al", 4.403, 12.572, 6.644], ["Al", 1.981, 16.062, 6.731], ["Pt", 6.816, 1.621, 6.876], ["Pt", 4.566, 15.079, 6.926], ["Al", 8.997, 5.483, 7.08], ["Al", 6.426, 8.7, 7.339], ["Al", -2.283, 10.401, 7.347], ["Al", 6.869, 13.979, 7.473], ["Al", 0.285, 1.768, 7.498], ["Pt", -2.112, 7.89, 7.525], ["Pt", 6.365, 11.333, 7.574], ["Al", 2.447, 3.695, 7.653], ["Pt", -0.11, 4.26, 7.77], ["Pt", 2.688, 1.254, 8.078], ["Al", -1.738, 15.787, 8.126], ["Al", 8.841, 2.646, 8.128], ["Al", 0.294, 7.145, 8.217], ["Pt", 1.504, 12.04, 8.308], ["Pt", 5.439, 6.013, 8.44], ["Al", 2.986, 14.087, 8.462], ["Al", -0.935, 12.896, 8.492], ["Al", 2.126, 9.639, 8.619], ["Al", 5.155, 0.727, 8.684], ["Al", 3.116, 7.207, 8.797], ["Pt", 0.72, 15.199, 8.856], ["Pt", 9.642, 0.287, 8.859], ["Al", 3.958, 11.626, 9.106], ["Al", 6.391, 3.668, 9.132], ["Al", 7.803, 6.325, 9.323], ["Al", 5.452, 15.042, 9.452], ["Pt", 4.662, 9.295, 9.483], ["Pt", 1.707, 5.221, 9.523], ["Pt", -2.392, 11.088, 9.667], ["Al", 0.996, 0.119, 9.692], ["Al", -1.577, 8.675, 9.86], ["Al", 6.486, 12.432, 9.878], ["Pt", -3.134, 14.675, 10.029], ["Pt", 8.742, 4.032, 10.124], ["Al", 0.103, 10.894, 10.15], ["Al", 2.342, 2.697, 10.161], ["Al", 4.071, 4.928, 10.302], ["Al", 3.089, 16.052, 10.373], ["Al", 1.551, 13.37, 10.484], ["Pt", 0.866, 8.474, 10.513], ["Al", 5.588, 7.244, 10.64], ["Pt", 4.812, 2.511, 10.69], ["Al", 6.886, 9.648, 10.727], ["Al", 9.529, 1.659, 10.873], ["Pt", 4.073, 13.512, 10.919], ["Al", -0.696, 14.991, 11.085], ["Al", 0.051, 4.003, 11.093], ["Al", -2.172, 12.779, 11.431], ["Al", 5.569, 0.29, 11.524], ["Pt", 7.967, 7.507, 11.539], ["Al", 3.251, 8.725, 11.551], ["Al", 1.702, 6.383, 11.669], ["Al", 7.154, 2.839, 11.775], ["Pt", 0.832, 1.575, 11.777], ["Al", 4.718, 11.157, 11.786], ["Al", 6.314, 13.836, 12.138], ["Pt", 0.132, 12.449, 12.209], ["Al", -3.095, 16.236, 12.278], ["Al", 8.79, 5.256, 12.305], ["Pt", 7.91, 0.437, 12.415], ["Pt", 4.077, 6.393, 12.425], ["Al", -0.711, 7.695, 12.464], ["Pt", 7.133, 11.403, 12.589], ["Al", 3.231, 1.648, 12.637], ["Al", 0.886, 10.049, 12.711], ["Al", 2.584, 12.602, 12.913], ["Al", 4.801, 4.013, 12.915], ["Al", 3.977, 15.138, 13.045], ["Pt", -0.725, 16.395, 13.234], ["Pt", 0.083, 5.394, 13.27], ["Al", 6.415, 6.564, 13.333], ["Al", 10.275, 0.541, 13.458], ["Al", 7.961, 9.097, 13.513], ["Pt", 3.252, 10.251, 13.615], ["Al", -1.574, 11.456, 13.816], ["Al", 0.851, 3.045, 13.816], ["Pt", 7.137, 4.228, 13.932], ["Al", 0.023, 14.12, 14.042], ["Pt", 6.373, 15.299, 14.087], ["Al", 2.482, 5.473, 14.197], ["Al", 1.649, 16.535, 14.231], ["Al", 4.013, 7.967, 14.397], ["Al", 5.644, 10.457, 14.498], ["Al", 7.961, 1.901, 14.526], ["Pt", -0.735, 9.196, 14.529], ["Al", 7.174, 12.92, 14.738], ["Pt", 3.229, 3.119, 14.741], ["Pt", 2.421, 14.176, 14.874], ["Al", 9.495, 4.38, 14.951], ["Al", -2.308, 15.43, 15.044], ["Al", 0.094, 6.903, 15.29], ["Pt", 6.417, 8.131, 15.304], ["Al", 4.04, 0.79, 15.349], ["Al", 1.675, 9.348, 15.443], ["Pt", 10.336, 2.055, 15.542]], "upper_crystal": {"fills_the_heights_above_A": 15.61, "vectors_A": [[-11.0483, 0.0, 0.0], [4.735, -17.0722, 0.0], [3.9458, -6.0555, 0.273]], "atoms_A": [["Al", -1.502, 4.39, 14.86], ["Al", -3.08, 9.059, 13.495], ["Pt", -0.712, 2.055, 15.542]]}}, "notes_on_the_results": {"doubts": ["Atoms in the middle between the two boundaries lie up to 0.2 Å from the crystal's sites, so the junction is strained where it meets the perfect crystals, and a longer cell may give other values.", "In PBEsol and PBEsol+SOC: a crystal's potential in the slab strays from its bulk's by over 0.15 eV somewhere, so the slab may be too short."]}, "run_times": ["r²SCAN relaxation of the bulk, in our DFT code (3 atoms): 8 s on one H100.", "search for the boundary's low forms, on the learned potentials NEP89, PET-MAD-XS and PET-MAD, 5 runs: 8,347 to 8,508 s each on 32 vCPUs (AMD EPYC, Intel Xeon).", "anneals by molecular dynamics, and relaxations with a learned potential, and not DFT, 3 runs (333 to 345 atoms): 567 to 668 s each on one shared H100.", "r²SCAN relaxation of a form of the boundary, in our DFT code, 32 runs (321 to 360 atoms): 14 to 31 s each on one H100.", "r²SCAN single points of the grains' perfect crystals, in our DFT code, 2 runs (3 atoms): 10 to 11 s each on one H100.", "r²SCAN single point of the bicrystal, in our DFT code, 2 runs (321 to 345 atoms): 75 to 85 s each on one H100.", "PBEsol relaxation of the bulk, in our DFT code (3 atoms): 13 s on 16 vCPUs (Intel Xeon).", "PBEsol single point of the bicrystal, in our DFT code (345 atoms): 34 s on one H100.", "PBEsol single points of the grains' perfect crystals, in our DFT code (3 atoms): 17 s on one H100.", "RPBE relaxation of the bulk, in our DFT code (3 atoms): 11 s on 16 vCPUs (AMD EPYC).", "RPBE single point of the bicrystal, in our DFT code (345 atoms): 29 s on one H100.", "RPBE single points of the grains' perfect crystals, in our DFT code (3 atoms): 11 s on one H100.", "r²SCAN transmission in our DFT code, 2 runs (492 to 504 atoms): 1,024 to 1,041 s each on one H100.", "PBEsol transmission in our DFT code (504 atoms): 278 s on one H100.", "LAK transmission in our DFT code (504 atoms): 1,062 s on one H100.", "PBEsol+SOC transmission in our DFT code (504 atoms): 3,344 s on one H100."]}